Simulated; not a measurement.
{"series": "SiCl2* → SiCl* + Cl* on CoSi(100)", "what_changes": "the layer that covers the face", "about": "These values are gathered from the members' own records, and the series may have further members that aren't given here. A pair of members is compared in the methods that have both. The methods disagree on it if two put it in opposite orders, each by more than any stated margin, and it's otherwise too close to tell if one is within that margin. Signs are counted likewise. A percentage is null where the mean size is within the margin. Agreement between methods doesn't show that they're right.", "quantities": [{"quantity": "the top above the free molecule, in eV", "methods_and_checks": ["Plane-wave PAW DFT. rev-vdW-DF2 made the structures and vibrations, from starts that learned potentials proposed, and r²SCAN+rVV10, optB88-vdW and RPBE are single points on those structures. optB88-vdW is close kin to rev-vdW-DF2, so their agreement shows little. RPBE has no dispersion, so it binds large fragments too weakly, to the slab and to each other. A star marks what is adsorbed. Energies are electronic, with no zero-point energy unless they say so. PET-MAD ran with D3 dispersion. A covered cell keeps its whole layer, and no barrier to getting through that is counted. Against 15 barriers of small molecules on Ru, Rh, Ir and NiAl, derived from measurements (three are those of functionals that match molecular beams, one of them RPBE), the mean absolute error was 0.41 eV (46% of the mean size) in rev-vdW-DF2, 0.50 (55%) in r²SCAN+rVV10, 0.35 (39%) in optB88-vdW and 0.16 (18%) in RPBE. On average rev-vdW-DF2 put the 7 from the gas 0.56 eV (77%) too low, the 5 splittings on the surface 0.29 eV (31%) too low and the 3 recombinations 0.28 eV (22%) too high. In rev-vdW-DF2, 29 differences between them of over 0.2 eV (0.87 on average) were 58% off, and 86% had the right sign. So rev-vdW-DF2 missed our pass mark (0.2 eV and 25%, with differences under 50% off and 85% right in sign). RPBE met it. Trends between faces are barely tested. No measured case had a halogen, a precursor or a large ligand, or was on Mo or a silicide. That check is of clean faces. Among spectators only two values were checked, water's binding among O on Ru and CO's barrier to burning among O on Rh (with 0.44 of a layer, against the measured 0.5), and the mean absolute error was 0.18 eV (20% of the mean size) in rev-vdW-DF2, 0.33 (37%) in r²SCAN+rVV10, 0.18 (21%) in optB88-vdW and 0.27 (30%) in RPBE. These are too few for a pass."], "members": [{"member": "none", "rev-vdW-DF2": -2.19, "r²SCAN+rVV10": -2.66, "RPBE": -1.36}, {"member": "O*, 12 in the cell, or 10.2 a nm²", "note": "Its own record lists doubts.", "rev-vdW-DF2": -2.31, "r²SCAN+rVV10": -2.74, "optB88-vdW": -2.28, "RPBE": -1.19}, {"member": "Si*, 19 in the cell, or 16.2 a nm²", "note": "Its own record lists doubts. ", "r²SCAN+rVV10": -2.52, "optB88-vdW": -2.26, "RPBE": -1.44}]}]}